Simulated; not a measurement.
{"formula": "NiPt", "space_group": "P4/mmm", "property": "dilute substitutional solute", "of": {"solute": "S"}, "method": {"name": "r²SCAN supercell, relaxed in a fixed cell and corrected for its strain", "program": "dft", "known_error": "In pure non-magnetic metals, plain r²SCAN missed 22 measured heats of solution by 0.13 eV on average and up to 0.5, 32 changes of volume by 0.6 Å³ and up to 3.8, with transition metals' the worst, and 18 bindings with a vacancy by 0.07 eV and up to 0.2, and all three heats at saturation were 0.3 to 0.7 eV too high; no compound was checked; no magnet was checked in this functional."}, "notes": ["One atom of S took the place of one of Pt or Ni in a ferromagnetic supercell of 64 atoms that repeats every 10.5 Å, and the atoms were relaxed in the fixed cell. Each of two unlike sites was calculated.", "No site between the atoms was calculated. Each relaxation kept its starting symmetry, so a lower form with less would have been missed. Zero-point motion and the entropy of vibrations are left out.", "The values leave out spin–orbit coupling.", "The remaining notes are on the crystal's structure and ground state.", "r²SCAN can give a metal moments that are too large, or that the real one lacks, and can choose the wrong order."], "caution": "The crystal's structure or ground state is in some doubt; see the notes after the results.", "values": {"replaces": "Pt", "heat_of_solution_from_its_element_eV": 1.08, "chemical_potential_of_the_replaced_atom_for_that_heat_from_its_element_eV": -0.22, "heat_of_solution_at_saturation_eV": 2.06, "change_of_volume_Å3_per_solute_atom": 0.5, "solute_moment_μB": 0.1}, "structure": {"cell": {"a": 2.71, "c": 3.572}, "sites": [["Ni", "1a", 0, 0, 0], ["Pt", "1d", 0.5, 0.5, 0.5]], "relaxed_in": "r²SCAN", "starting_structure": "a calculated one from the Materials Project"}, "ground_state": {"method": "r²SCAN", "program": "dft", "energy_above_hull_meV_per_atom": 0, "magnetic_order": "ferromagnetic"}, "notes_on_the_results": {"notes": ["Its heat of solution on Pt is 1.08 eV, counted from orthorhombic S₈ (space group Fddd). That is for the growth of the host that favours the solute most, with a chemical potential, counted from the element at 0 K, of −0.22 eV for Pt, in equilibrium with solid Ni₃Pt from the Materials Project. It would be 1.37 eV on Ni, in the growth that favours each. So those differences aren't site preferences. In a growth in which the host is poorest in Pt, the S prefers the site of Pt to that of Ni by 0.40 eV. In a growth in which the host is poorest in Ni, the S prefers the site of Pt to that of Ni by 0.18 eV. At saturation the heat on Pt is 2.06 eV, with chemical potentials, counted from the elements at 0 K, of −0.93 eV for S and −0.16 eV for Pt, in equilibrium with solid Ni₃S₂ from the Materials Project and solid PtS from the Materials Project. The higher that is, the less dissolves.", "Relaxing moves the nearest atoms: 8 Ni by 0.01 Å inwards on average; 4 Pt by 0.01 Å outwards on average. By the cell's stress and the host's bulk modulus, each atom of S would swell the crystal by 0.5 Å³, or 3% of a mean atom's volume. The S has a moment of 0.11 μB, along the host's. It changes the crystal's net moment by −0.80 μB.", "The remaining notes are on the crystal's structure and ground state.", "Learned potentials relaxed some other structures of this formula and put them higher, and DFT didn't calculate them, so one may still be lower."]}, "run_times": {"this_property": ["Choice of a supercell: 3 s on 16 vCPUs (Intel Xeon).", "r²SCAN single point, 3 runs (2 atoms, 6,144 k-points, spin-polarised): 10 to 19 s each on 4 vCPUs (AMD EPYC), summing to 46 s.", "r²SCAN single point, 3 runs (64 atoms, 192 k-points, spin-polarised): 6.6 to 7.0 min each on 16 vCPUs (AMD EPYC), summing to 21 min.", "r²SCAN relaxation in a fixed cell, 4 runs (64 atoms, 3×3×3 k-mesh, spin-polarised): from 77 s (3 steps) to 2.2 min (4 steps) on 16 vCPUs (AMD EPYC), summing to 6.8 min.", "Together these used 7.4 vCPU-hours.", "Its runs, timed or not, include those on the perfect crystal, but not any shared ones behind its elements' energies and its competing phases."]}}